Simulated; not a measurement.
{"formula": "(N2H6)(C2O2N8)", "space_group": "P-1", "property": "Bader charges", "method": {"name": "r²SCAN+rVV10, with Bader's analysis of the density", "program": "our DFT code", "known_error": "In our tests on over 100 crystals, our DFT code's and VASP's mean charges of an element differed by 0.01 e in the median, and by about 0.3 e at most, in perchlorates, where our DFT code's match a calculation with all the electrons."}, "notes": ["Sites are numbered by element in the order of the structure's list, and are given only where an element's atoms differ by 0.05 e or more.", "A Bader charge is not an oxidation state: in a salt it's usually smaller, and in an alloy it also counts how the atoms share the space.", "Our own script averages the atoms' charges, and gives any maximum of the density on a bond between two like atoms of a non-metal or metalloid to those atoms.", "The remaining notes are on the crystal's structure and ground state.", "In a crystal of molecules, the gap in r²SCAN+rVV10 was typically 35 to 45% narrower than by G₀W₀ in our tests."], "structure": {"cell": {"a": 4.753, "b": 5.79, "c": 6.663, "alpha": 97.56, "beta": 91.82, "gamma": 110}, "sites": [["C", "2i", 0.0792, 0.4172, 0.0118], ["H", "2i", 0.2298, 0.7827, 0.449], ["H", "2i", 0.3992, 0.2072, 0.5655], ["H", "2i", 0.4822, 0.8547, 0.665], ["O", "2i", 0.1283, 0.2871, 0.6606], ["N", "2i", 0.1652, 0.2892, 0.8554], ["N", "2i", 0.177, 0.366, 0.1844], ["N", "2i", 0.3156, 0.159, 0.9312], ["N", "2i", 0.3201, 0.2089, 0.1287], ["N", "2i", 0.453, 0.8704, 0.5107]], "relaxed_in": "r²SCAN+rVV10", "starting_structure": "a measured one from the Crystallography Open Database"}, "values": {"mean_charges_e": {"C": 1.04, "H": 0.54, "O": -0.66, "N": -0.4}, "charges_of_unlike_sites_e": {"N1": -0.23, "N2": -0.66, "N3": -0.11, "N4": -0.16, "N5": -0.84}, "mean_basin_volumes_Å3": {"C": 6.5, "H": 2.1, "O": 15.3, "N": 11.4}}, "ground_state": {"method": "r²SCAN+rVV10", "program": "our DFT code", "energy_above_hull_meV_per_atom": 458, "magnetic_order": "none"}, "run_times": {"this_property": ["Our DFT code, r²SCAN+rVV10 single point with Bader charges (20 atoms, 240 k-points): 11 s on 16 vCPUs (Intel Xeon)."]}}